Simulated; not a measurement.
{"formula": "PdSnTe", "space_group": "Pbca", "property": "relaxed structure and formation energy", "method": {"name": "r²SCAN", "program": "dft", "known_error": "On compounds other than oxides and halides in our tests, it missed measured formation enthalpies by 0.06 eV per atom and volumes by 1.6% on average. Its competing phases and elements may have used any of our builds. Put on one zero, their energies agreed within 0.13 meV per atom in nine of ten, but about one magnetic run in fifty ended in another state."}, "notes": ["A learned potential took the relaxation's first steps, and DFT finished it. No distortion of lower symmetry was looked for, except any that an order of spins or orbitals brings, so the crystal may be unstable against one.", "The values with spin–orbit coupling rest on a further run, with no atom moved. All the others leave it out.", "The hull is built from a list of measured and predicted phases of these elements, in the same method. Most of those were relaxed by a learned potential and then loosely by DFT, which in a few left the potential's cell as it was.", "In our tests the cohesive energies of 22 transition metals missed by 0.4 eV per atom on average, and a compound carries its elements' errors in proportion.", "The states at the Fermi level are averaged over about 0.1 eV.", "The formation energy is relative to fcc Pd (ferromagnetic in r²SCAN, unlike the real metal; the moments lower that metal by about 10 meV per Pd atom), grey Sn and trigonal Te."], "structure": {"cell": {"a": 6.615, "b": 6.662, "c": 13.059}, "sites": [["Pd", "8c", 0.0041, 0.179, 0.1272], ["Sn", "8c", 0.1403, 0.6796, 0.564], ["Te", "8c", 0.1261, 0.0558, 0.3225]], "relaxed_in": "r²SCAN", "before_relaxation": {"source": "a calculated one from the Alexandria database", "space_group": "Pbca", "cell": {"a": 6.656, "b": 6.698, "c": 13.118}, "sites": [["Pd", "8c", 0.0025, 0.1769, 0.1289], ["Sn", "8c", 0.1417, 0.6825, 0.5638], ["Te", "8c", 0.1265, 0.0529, 0.3211]]}}, "values": {"formation_energy_eV_per_atom": -0.449, "energy_above_hull_meV_per_atom": 0, "cohesive_energy_eV_per_atom": 3.66, "band_gap_eV": 0.0, "states_at_fermi_level_per_eV_per_atom": 0.16, "unenhanced_sommerfeld_coefficient_mJ_per_K2_per_mol_of_atoms": 0.37, "density_g_per_cm3": 8.14, "volume_Å3_per_atom": 23.98, "magnetic_order": "none", "formation_energy_with_spin_orbit_eV_per_atom": -0.442, "band_gap_with_spin_orbit_eV": 0.0, "states_at_fermi_level_with_spin_orbit_per_eV_per_atom": 0.16, "dimensions_of_bonding": 3, "is_polar": false, "nearest_neighbours_Å": {"Pd–Sn": 2.67, "Pd–Te": 2.71}, "neighbours": {"Pd": "3 Sn (2 at 2.67 and 1 at 2.68 Å) and 3 Te (1 at 2.71, 1 at 2.73 and 1 at 2.80 Å)", "Sn": "3 Pd (2 at 2.67 and 1 at 2.68 Å), 2 Te at 2.90 and 3.61 Å and 1 Sn at 3.46 Å [1 more Te at 3.72 Å]", "Te": "3 Pd (1 at 2.71, 1 at 2.73 and 1 at 2.80 Å) and 2 Sn at 2.90 and 3.61 Å [TePd₃Sn tetrahedron, angles 96 to 121°]"}, "lowest_mixture_of_other_formulas": [{"formula": "PdSn", "space_group": "Pnma", "share_of_atoms": 0.444, "formation_energy_eV_per_atom": -0.503, "structure_is_from": "the Materials Project"}, {"formula": "PdTe2", "space_group": "P-3m1", "share_of_atoms": 0.333, "formation_energy_eV_per_atom": -0.334, "structure_is_from": "the Materials Project"}, {"formula": "SnTe", "space_group": "R3m", "share_of_atoms": 0.222, "formation_energy_eV_per_atom": -0.265, "structure_is_by_analogy": true}], "energy_above_that_mixture_meV_per_atom": -55}, "notes_on_the_results": {"notes": ["Through its 3 Te, Pd shares corners with 6 Pd (Pd–Te–Pd 113 to 121°). That count leaves out Sn.", "An estimate puts this formula's other structure higher. It rests on a stored DFT result in the DFT code's r²SCAN+rVV10, shifted by a fit to the scale of the DFT code's r²SCAN. Only the shift depends on a structure that a learned potential relaxed. The nearest is in space group P2_13, and is estimated to lie about 25 meV per atom higher.", "The relaxed crystal is itself among the listed phases, one from the Materials Project, and the Materials Project or the COD lists a sample in its space group.", "No lower state came from starting with parallel spins."]}, "run_times": {"relaxation_and_ground_state": ["The learned potential PET-MAD, first guess at the structure, which DFT may not use (24 atoms): 11 s on 4 vCPUs (Intel Xeon).", "r²SCAN single point (24 atoms, 18 k-points, spin-polarised): 44 s on 4 vCPUs (Intel Xeon).", "r²SCAN single point, 4 runs (24 atoms): from 16 s (64 k-points, light settings) to 30 s (180 k-points) on 16 vCPUs (Intel Xeon), summing to 96 s.", "r²SCAN relaxation (24 atoms, 64 k-points, 7 steps): 55 s on 16 vCPUs (Intel Xeon).", "r²SCAN single point with band energies (24 atoms, 72 k-points, bands at 107 k-points): 61 s on 16 vCPUs (Intel Xeon).", "r²SCAN single point with density of states (24 atoms, 54 k-points, 432-point k-mesh for the density of states): 54 s on 16 vCPUs (Intel Xeon).", "r²SCAN+SOC single point with density of states (24 atoms, 54 k-points, 432-point k-mesh for the density of states): 3.9 min on 16 vCPUs (Intel Xeon).", "Together these used 2.3 vCPU-hours."]}}